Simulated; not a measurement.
{"formula": "Rb5NpO5", "space_group": "C2/m", "property": "band gap", "method": {"name": "HSE06, without phonons or spin–orbit coupling", "program": "dft", "known_error": "We have no test on such magnets, and in our tests on four magnetic dioxides of actinides HSE06 missed the measured gap by 0.3 eV on average."}, "notes": ["Whether the gap is direct is judged in the zone of the magnetic cell, which is twice as large as the crystal's primitive cell and folds its bands.", "HSE06 with spin–orbit coupling isn't set up here for magnets.", "Spin–orbit coupling, which is left out, splits a partly filled f shell, and may change this gap markedly.", "The remaining notes are on the crystal's structure and ground state.", "A partly filled 5f shell has several states in r²SCAN, and a calculation can end in one that is up to 0.1 eV per atom above the lowest, with another gap and another ranking of the magnetic orders.", "The ground state's moments on neptunium are the spins alone, without the orbital moments that spin–orbit coupling brings. The real moments on neptunium, and their order, may be quite different, or they may vanish.", "r²SCAN puts the filled 5f levels of neptunium too high and the empty ones too low, so the real gap may be much wider than r²SCAN's, as it was by 1.5 to 2 eV in our tests of three dioxides.", "The ground state's two gaps alone don't show whether spin–orbit coupling has inverted the bands.", "r²SCAN+rVV10 can choose the wrong magnetic order, or give one to a crystal that really has none."], "values": {"band_gap_eV": 0.09, "gap_type": "indirect", "least_direct_gap_eV": 0.14, "band_gap_with_spin_orbit_eV": null}, "structure": {"cell": {"a": 14.399, "b": 4.4, "c": 9.637, "beta": 103.03}, "sites": [["Rb", "2a", 0, 0, 0], ["Rb", "4i", 0.3458, 0, 0.6378], ["Rb", "4i", 0.3634, 0, 0.2463], ["Np", "2c", 0, 0, 0.5], ["O", "2d", 0, 0.5, 0.5], ["O", "4i", 0.0068, 0, 0.2908], ["O", "4i", 0.143, 0, 0.559]], "relaxed_in": "r²SCAN+rVV10", "starting_structure": "a calculated one from the Alexandria database"}, "ground_state": {"method": "r²SCAN+rVV10", "program": "dft", "energy_above_hull_meV_per_atom": 0, "band_gap_eV": 0.11, "band_gap_with_spin_orbit_eV": 0.11, "magnetic_order": "antiferromagnetic"}, "run_times": {"this_property": ["HSE06 single point with band energies, 3 runs (22 atoms, 12 k-points, spin-polarised): from 13 min to 22 min (both of those: bands at 6 k-points) on 16 vCPUs, summing to 50 min.", "PBEsol+U single point, 6 runs (22 atoms, 6 k-points, spin-polarised): 18 to 39 s each on 4 vCPUs (Intel Xeon), summing to 2.9 min.", "PBEsol+U search for the lowest filling of the orbitals (22 atoms, 6 k-points, spin-polarised, light settings): 28 s on 4 vCPUs (Intel Xeon).", "Together these used 14 vCPU-hours."]}}